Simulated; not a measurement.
{"material": "Pm-3m Ni₃Si(110) on P4/mmm TiAlN₂(001) [rock salt (100)]", "family": "joints between two conductors", "design": {"substrate": "TiAlN2", "film": "Ni3Si", "fit": 1}, "method": "One abrupt interface between two stoichiometric slabs in vacuum, at 0 K, with the film strained to the substrate. Indices are on the axes of each space group's standard setting. Each crystal was relaxed beforehand in r²SCAN+rVV10 in VASP. The learned potential PET-MAD ranked its faces and endings, and with D3 chose the arrangement, and but for magnetic metals and some other magnets set the film's thinning and inner displacements and each slab's far face, which DFT holds as they are. r²SCAN+rVV10 in our DFT code (PAW, 480 eV, dipole correction) relaxed up to 6 Å on each side of the interface, and the same atoms of each slab alone, for up to three pairs of endings. The values are those of the pair with the highest work of separation less the cost of its two cuts, which is the potential's less what the bare slabs gain in DFT.", "check_against_measurements": {"summary": "The works were compared with published values for 30 pairs. The 6 pairs of solid elements, whose values rest on estimated surface energies, were 0.27 J/m² off (root mean square), but the 24 of a metal on a carbide, nitride or boride, mostly measured as liquid drops and then raised by 28% (the median by which the solid metals' calculated surface energies exceed their liquids' measured surface tensions), were 1.3 J/m² too high on average, and their differences hardly beat predicting none (1.15 against 1.26 J/m²). The work functions of 41 faces, nearly all of elements, were 0.31 eV off, and 0.11 eV too low on average. Works between other compounds, and the distance, are unchecked. About a fifth of the library was added after this comparison: most of its magnets, ordered alloys and semimetals, every crystal of over 24 atoms, and those with Pr, Nd or a noble gas.", "properties": {"work of separation": {"bar": "missed, with an error in a change of 1.18 J/m², against a bar of 0.45 and 1.44 for predicting no change", "least_change_taken_as_resolved": "1.45 J/m²"}, "contact potential": {"bar": "missed, with an error in a change of 0.41 eV, against a bar of 0.30 and 0.82 for predicting no change", "least_change_taken_as_resolved": "0.45 eV"}}}, "warnings": ["TiAlN₂ is a small ordered cell, which stands for a crystal whose mixed atoms are usually disordered.", "Nothing tests whether the two crystals would react, or whether this interface could be grown. Other faces, endings or oxygen contents can give very different values."], "caution": "Some of these results are doubtful; see the notes after them.", "substrate": {"formula": "TiAlN2", "space_group": "P4/mmm", "lattice_lengths_A": [2.923, 2.923, 4.207], "face": "(001)", "cells_in_the_ending": 1, "outer_planes_before_relaxing": "TiN, AlN at 2.1 Å", "bare_work_function_eV": 1.67}, "film": {"formula": "Ni3Si", "space_group": "Pm-3m", "lattice_lengths_A": [3.458, 3.458, 3.458], "face": "(110)", "cells_in_the_ending": 1, "outer_planes_before_relaxing": "Ni₂, NiSi at 1.2 Å, Ni₂ at 2.4 Å", "note": "The lattice lengths are the unstrained crystal's, and the bare levels the strained film's.", "bare_work_function_eV": 4.42}, "fit": "3 cells of Ni₃Si(110) on 6 of TiAlN₂(001), with [1-11] along [100], in 51.3 Å² and 132 atoms; the film is strained by +3.5% and −2.4% in the plane and −0.2% along its normal", "values": {"work_of_separation_J_per_m2": 3.51, "shortest_distance_across_A": 1.9, "contact_potential_eV": 2.75}, "standard_errors": {"work_of_separation_J_per_m2": 0.05, "contact_potential_eV": 0.17, "shortest_distance_across_A": 0.01}, "definitions": {"work_of_separation_J_per_m2": "The energy to part the interface into two relaxed slabs, with the film still strained.", "shortest_distance_across_A": "The shortest distance between an atom of the substrate and one of the film.", "contact_potential_eV": "The film's work function less the substrate's, on the bare faces that join.", "standard_errors": "Rough allowances for tied endings, a field in a slab, charge in r²SCAN's bands or a semimetal's gap on the k-mesh. They aren't statistical, and leave out the method's own error."}, "search": ["the learned potential PET-MAD, with D3's dispersion, relaxed 48 placings of 6 pairs of endings, and has a work of separation of 3.26 J/m² for this one", "TiAlN₂ ends, before relaxing and in one cell of its face, in TiN, AlN at 2.1 Å", "Ni₃Si ends, before relaxing and in one cell of its face, in Ni₂, NiSi at 1.2 Å, Ni₂ at 2.4 Å", "TiAlN₂'s indices are on its ordered cell's axes, and its (001) is the (100) face of its parent rock salt"], "other_endings": ["in the same DFT with Ni₃Si ending in Ni, NiSi at 1.2 Å, Ni₂ at 2.4 Å, which ranks 0.14 J/m² behind: contact potential +2.41 eV and work of separation 3.61 J/m² (its joined cell's furthest atom, of Ni, moved 1.82 Å; less sure, for a rearranged joined cell and a rearranged bare slab)", "in the same DFT with Ni₃Si ending in NiSi, Ni₂ at 1.2 Å, NiSi at 2.4 Å, which ranks 0.86 J/m² behind: contact potential +3.04 eV and work of separation 2.65 J/m² (its joined cell's furthest atom, of Ni, moved 0.39 Å)", "another pair of endings ties with the first, in this ranking or in the potential's alone, so its values could have come first"], "bonding": "shortest distance across 1.90 Å (Ni–N, the film's atom first); contacts within 1.17 times their covalent radii and 0.7 Å of both atoms' shortest: Ni–N 7.8 per nm² at 1.90–2.05 Å, Ni–Ti 21.5 per nm² at 2.27–2.96 Å", "structure": {"cell_A": [[5.847, 0.0, 0.0], [0.0, 8.77, 0.0], [0.0, 0.0, 38.4]], "symbols": "Al N Ti N Al N Ti N Al N Ti N Al N Ti N Al N Ti N Al N Ti N Al N Ti N Al N Ti N Al N Ti N Al N Ti N Al N Ti N Al N Ti N Al N Ti N Al N Ti N Al N Ti N Al N Ti N Al N Ti N Al N Ti N Ni Si Ni Ni Ni Si Ni Ni Ni Si Ni Ni Ni Si Ni Ni Ni Si Ni Ni Ni Si Ni Ni Ni Si Ni Ni Ni Si Ni Ni Ni Si Ni Ni Ni Si Ni Ni Ni Si Ni Ni Ni Si Ni Ni Ni Si Ni Ni Ni Si Ni Ni Ni Si Ni Ni", "substrate_atoms": 72, "positions_from_the_learned_potential_A": [[5.85, 0.0, 7.62], [1.46, 1.46, 7.53], [1.46, 1.46, 9.69], [5.85, 8.77, 9.69], [0.0, 0.0, 11.77], [1.46, 1.46, 11.77], [1.47, 1.47, 13.86], [0.0, 0.0, 13.83], [0.02, 8.77, 15.91], [1.48, 1.47, 15.91], [1.43, 1.45, 18.07], [0.02, 8.76, 17.79], [5.85, 2.93, 7.62], [1.46, 4.39, 7.53], [1.46, 4.38, 9.69], [5.85, 2.92, 9.69], [0.0, 2.92, 11.77], [1.46, 4.39, 11.77], [1.46, 4.38, 13.86], [5.85, 2.92, 13.83], [5.83, 2.93, 15.99], [1.44, 4.38, 15.93], [1.45, 4.38, 18.09], [5.83, 2.93, 17.96], [5.85, 5.85, 7.62], [1.46, 7.31, 7.53], [1.46, 7.31, 9.69], [5.85, 5.85, 9.69], [0.0, 5.85, 11.77], [1.46, 7.31, 11.77], [1.46, 7.3, 13.86], [0.0, 5.84, 13.83], [0.02, 5.85, 15.98], [1.47, 7.3, 15.91], [1.48, 7.33, 18.28], [5.84, 5.87, 17.98], [2.92, 0.0, 7.62], [4.38, 1.46, 7.53], [4.38, 1.46, 9.69], [2.92, 8.77, 9.69], [2.92, 0.0, 11.77], [4.39, 1.46, 11.77], [4.38, 1.47, 13.87], [2.92, 8.77, 13.83], [2.91, 8.76, 15.96], [4.37, 1.46, 15.92], [4.38, 1.39, 18.13], [2.94, 8.74, 17.98], [2.92, 2.93, 7.62], [4.38, 4.39, 7.53], [4.38, 4.38, 9.69], [2.92, 2.92, 9.69], [2.92, 2.92, 11.77], [4.39, 4.39, 11.77], [4.39, 4.38, 13.87], [2.92, 2.93, 13.84], [2.94, 2.93, 15.96], [4.4, 4.38, 15.93], [4.36, 4.44, 18.2], [2.93, 2.92, 17.89], [2.92, 5.85, 7.62], [4.38, 7.31, 7.53], [4.38, 7.31, 9.69], [2.92, 5.85, 9.69], [2.92, 5.85, 11.77], [4.39, 7.31, 11.77], [4.38, 7.3, 13.85], [2.92, 5.84, 13.83], [2.91, 5.84, 15.94], [4.39, 7.3, 15.88], [4.4, 7.3, 17.95], [2.92, 5.86, 17.84], [5.53, 4.48, 30.87], [1.63, 3.02, 30.78], [3.57, 3.76, 29.78], [1.64, 5.21, 29.78], [1.64, 3.02, 28.47], [5.54, 4.48, 28.53], [1.63, 5.21, 27.31], [3.59, 3.75, 27.31], [5.53, 4.48, 26.09], [1.64, 3.02, 26.09], [3.61, 3.74, 24.84], [1.66, 5.2, 24.94], [1.64, 3.03, 23.7], [5.52, 4.46, 23.67], [1.58, 5.29, 22.59], [3.5, 3.77, 22.28], [5.5, 4.5, 21.3], [1.55, 3.04, 21.38], [3.08, 3.03, 19.77], [1.84, 5.11, 20.3], [1.63, 7.4, 30.87], [3.58, 5.94, 30.78], [5.52, 6.68, 29.78], [3.59, 8.13, 29.78], [3.58, 5.94, 28.47], [1.64, 7.4, 28.53], [3.58, 8.13, 27.31], [5.54, 6.67, 27.31], [1.64, 7.4, 26.09], [3.59, 5.94, 26.09], [5.55, 6.67, 24.86], [3.58, 8.13, 24.86], [3.61, 5.91, 23.65], [1.64, 7.42, 23.67], [3.56, 8.07, 22.42], [5.53, 6.72, 22.4], [1.6, 7.4, 21.15], [3.65, 6.06, 21.2], [5.58, 6.41, 19.93], [3.49, 8.26, 19.96], [3.58, 1.56, 30.87], [5.53, 0.1, 30.78], [1.62, 0.83, 29.78], [5.54, 2.28, 29.78], [5.53, 0.09, 28.47], [3.59, 1.56, 28.53], [5.53, 2.29, 27.31], [1.64, 0.82, 27.31], [3.59, 1.56, 26.09], [5.53, 0.09, 26.09], [1.61, 0.82, 24.94], [5.53, 2.28, 24.87], [5.51, 0.11, 23.62], [3.6, 1.57, 23.69], [5.56, 2.31, 22.43], [1.7, 0.8, 22.6], [3.73, 1.46, 21.33], [5.5, 8.75, 21.06], [1.58, 0.93, 20.31], [5.62, 2.58, 19.9]], "relaxed_positions_A": [[5.85, 0.0, 7.62], [1.46, 1.46, 7.53], [1.46, 1.46, 9.69], [5.85, 8.77, 9.69], [0.0, 0.0, 11.77], [1.46, 1.46, 11.77], [1.47, 1.47, 13.87], [0.0, 0.0, 13.84], [0.04, 8.77, 15.95], [1.49, 1.47, 15.94], [1.43, 1.44, 18.18], [0.03, 8.75, 17.84], [5.85, 2.93, 7.62], [1.46, 4.39, 7.53], [1.46, 4.38, 9.69], [5.85, 2.92, 9.69], [0.0, 2.92, 11.77], [1.46, 4.39, 11.77], [1.45, 4.38, 13.87], [5.85, 2.92, 13.84], [5.83, 2.93, 16.03], [1.44, 4.38, 15.95], [1.46, 4.39, 18.2], [5.84, 2.93, 18.01], [5.85, 5.85, 7.62], [1.46, 7.31, 7.53], [1.46, 7.31, 9.69], [5.85, 5.85, 9.69], [0.0, 5.85, 11.77], [1.46, 7.31, 11.77], [1.47, 7.3, 13.86], [0.0, 5.85, 13.84], [0.02, 5.85, 16.01], [1.47, 7.3, 15.92], [1.49, 7.31, 18.41], [5.83, 5.86, 18.03], [2.92, 0.0, 7.62], [4.38, 1.46, 7.53], [4.38, 1.46, 9.69], [2.92, 8.77, 9.69], [2.92, 0.0, 11.77], [4.39, 1.46, 11.77], [4.38, 1.47, 13.87], [2.93, 8.77, 13.84], [2.92, 8.76, 16.0], [4.38, 1.46, 15.96], [4.4, 1.41, 18.21], [2.95, 8.74, 18.02], [2.92, 2.93, 7.62], [4.38, 4.39, 7.53], [4.38, 4.38, 9.69], [2.92, 2.92, 9.69], [2.92, 2.92, 11.77], [4.39, 4.39, 11.77], [4.39, 4.38, 13.87], [2.93, 2.93, 13.85], [2.94, 2.93, 16.01], [4.4, 4.38, 15.97], [4.36, 4.43, 18.28], [2.92, 2.92, 17.94], [2.92, 5.85, 7.62], [4.38, 7.31, 7.53], [4.38, 7.31, 9.69], [2.92, 5.85, 9.69], [2.92, 5.85, 11.77], [4.39, 7.31, 11.77], [4.39, 7.3, 13.86], [2.92, 5.84, 13.84], [2.9, 5.84, 15.97], [4.39, 7.31, 15.91], [4.4, 7.31, 18.01], [2.92, 5.87, 17.88], [5.51, 4.48, 30.93], [1.62, 3.02, 30.85], [3.56, 3.75, 29.85], [1.62, 5.21, 29.84], [1.62, 3.02, 28.54], [5.52, 4.48, 28.59], [1.61, 5.21, 27.37], [3.57, 3.75, 27.37], [5.52, 4.48, 26.16], [1.62, 3.02, 26.16], [3.59, 3.74, 24.89], [1.65, 5.2, 25.0], [1.63, 3.02, 23.76], [5.5, 4.45, 23.73], [1.56, 5.29, 22.65], [3.48, 3.77, 22.33], [5.46, 4.5, 21.35], [1.53, 3.06, 21.44], [3.06, 3.03, 19.82], [1.81, 5.11, 20.36], [1.62, 7.4, 30.93], [3.56, 5.94, 30.85], [5.5, 6.68, 29.85], [3.57, 8.13, 29.84], [3.57, 5.94, 28.54], [1.62, 7.4, 28.59], [3.56, 8.13, 27.37], [5.52, 6.67, 27.37], [1.62, 7.4, 26.16], [3.57, 5.94, 26.16], [5.53, 6.68, 24.91], [3.56, 8.13, 24.9], [3.59, 5.91, 23.7], [1.61, 7.42, 23.73], [3.55, 8.07, 22.45], [5.5, 6.71, 22.44], [1.58, 7.4, 21.19], [3.61, 6.08, 21.24], [5.56, 6.4, 19.97], [3.43, 8.3, 19.96], [3.56, 1.56, 30.93], [5.51, 0.1, 30.85], [1.61, 0.83, 29.85], [5.52, 2.28, 29.84], [5.52, 0.09, 28.54], [3.57, 1.56, 28.59], [5.51, 2.29, 27.37], [1.62, 0.82, 27.37], [3.57, 1.55, 26.16], [5.52, 0.09, 26.16], [1.59, 0.82, 25.0], [5.51, 2.28, 24.93], [5.49, 0.11, 23.65], [3.58, 1.59, 23.75], [5.56, 2.3, 22.47], [1.7, 0.79, 22.66], [3.72, 1.46, 21.38], [5.46, 8.72, 21.1], [1.52, 0.95, 20.39], [5.6, 2.61, 19.94]], "largest_force_eV_per_A": 0.053}, "notes_on_the_results": {"known_limit": "Under TiAlN₂(001), the ordered cell's planes have unlike shares of its two mixed elements, where a random alloy's are alike. So the bare levels and the values there belong to that ordering and ending, and needn't be the alloy's."}, "run_times": ["structure search with the learned potential PET-MAD and D3 (132 atoms): 224 s on 16 vCPUs (Intel Xeon).", "r²SCAN+rVV10 relaxation of a slab in our DFT code, 7 runs (60 to 132 atoms): 48 to 319 s each on 16 vCPUs (AMD EPYC, Intel Xeon).", "r²SCAN+rVV10 single point of a slab in our DFT code, 7 runs (60 to 132 atoms): 43 to 612 s each on 16 vCPUs (AMD EPYC, Intel Xeon)."]}